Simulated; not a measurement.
{"formula": "CePtSi", "space_group": "I4_1md", "property": "orbital make-up of the electronic states", "method": {"name": "r²SCAN, with Löwdin's projections of the states", "program": "our DFT code", "known_error": "In our tests on 61 crystals, our DFT code and VASP agreed within 0.05 eV on a centre and 1 point on a share nine times in ten, but another choice of orbitals often changes a share by 10 to 60% of itself, and typically moves a centre by 0.1 eV, or by 0.3 for an early metal's d and 0.7 for a metal's p."}, "notes": ["Our DFT code projects the states on free atoms' orbitals, made orthogonal by Löwdin's method, and our own script averages over energy, so counts and shares are approximate.", "A shell's centre is the mean energy of the middle 80% of its filled states, over all its element's atoms, and its marks are the means around their 10% and 90% points. Its count includes its share of the bonds, so a formally empty shell has one too.", "Energies are from the Fermi level, and states are counted down to −12 eV, or −17 for Ce 5d and Si 3p. A shell may have gaps between its marks, so its centre is a mean and needn't be a level. Weight in a distant band can pull a mark far out, and the centre too.", "Densities of states are of both spins, and are converged to about 5%, except beside narrow peaks and in dips. Those at the Fermi level are averaged over about 0.1 eV, so beside a steep edge they take in its tail.", "The rest of the states lies in shells that aren't named, such as most elements' outer s, or in no orbital, as between the atoms. Most metals' empty p shells aren't projected on, so their neighbours' counts and shares take in part of that weight.", "The d shell of Ce is wide enough to take in part of the neighbours' states, so its weight in the filled states and at the Fermi level can be too high.", "These states are calculated without spin–orbit coupling, which would split Ce 4f and Pt 5d.", "The remaining notes are on the crystal's structure and ground state.", "r²SCAN leaves the 4f electron of trivalent Ce at the Fermi level, which can make an insulator a metal. A partly filled 4f shell has several states in r²SCAN, and a calculation can end in one that is up to 0.1 eV per atom above the lowest.", "r²SCAN can give a metal moments that are too large, or that the real one lacks, and can choose the wrong order."], "caution": "The crystal's structure or ground state is in some doubt; see the notes after the results.", "values": {"filled_shells": {"Ce 5d": {"electrons_per_atom": 2.1, "centre_eV": -2.7, "lower_mark_eV": -7.1, "upper_mark_eV": -0.4}, "Ce 4f": {"electrons_per_atom": 1.1, "centre_eV": -0.32, "lower_mark_eV": -2.1, "upper_mark_eV": -0.1}, "Pt 5d": {"electrons_per_atom": 8.9, "centre_eV": -3.89, "lower_mark_eV": -5.3, "upper_mark_eV": -2.3}, "Si 3p": {"electrons_per_atom": 2.9, "centre_eV": -2.84, "lower_mark_eV": -5.5, "upper_mark_eV": -0.5}}, "states_at_the_fermi_level_per_eV_per_atom": 1.01, "mean_states_per_eV_per_atom_in_ranges_from_the_fermi_level": {"−1.5 to 0 eV": 0.87, "−0.3 to 0 eV": 1.36, "0 to 0.3 eV": 0.85, "0 to 1.5 eV": 2.08}, "shares_at_the_fermi_level_percent": {"Ce 4f": 50, "Ce 5d": 20, "Si 3p": 16, "Pt 5d": 8, "the rest": 5}, "states_at_the_fermi_level_per_eV_per_atom_of_its_element": {"Ce 5d": 0.61, "Ce 4f": 1.52, "Pt 5d": 0.24, "Si 3p": 0.5}}, "structure": {"cell": {"a": 4.195, "c": 14.569}, "sites": [["Ce", "4a", 0, 0, 0], ["Pt", "4a", 0, 0, 0.4127], ["Si", "4a", 0, 0, 0.5799]], "relaxed_in": "r²SCAN", "starting_structure": "a calculated one from the Materials Project"}, "ground_state": {"method": "r²SCAN", "program": "our DFT code", "energy_above_hull_meV_per_atom": 0, "magnetic_order": "antiferromagnetic", "kind_of_order_is_decided_in_this_method": false}, "notes_on_the_results": {"notes": ["Within 1.5 eV of the Fermi level the density of states, per eV and atom and averaged over about 0.1 eV, is highest (7.13) at the upper end of that range. Within 1.5 eV of the Fermi level it is lowest (0.47) at the lower end of that range.", "The remaining notes are on the crystal's structure and ground state.", "The magnetic order is undecided, since the lowest states are too close to rank with confidence."]}, "run_times": {"this_property": ["Our DFT code, r²SCAN single point with density of states (24 atoms, 5×5×5 k-mesh, 576-point k-mesh for the density of states, spin-polarised): 15 min on 16 vCPUs (AMD EPYC)."]}}